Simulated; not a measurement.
{"material": "amorphous In₀.₈Ti₀.₂O₁.₆ on GaN", "family": "amorphous insulators on GaN and silicon carbide", "design": {"channel": "GaN", "host": "In", "guest": "Ti", "share": 0.2, "nitrogen": 0}, "what": "one periodic stack of amorphous In₀.₈Ti₀.₂O₁.₆ and GaN(0001), with two interfaces", "formula": "Ga120In36Ti9H18N120O81", "method": "Quenched from the melt with the learned potential PET-MAD, and partly relaxed in r²SCAN with the channel's inner planes held. The barriers use this stack's line-up, HSE06 edges for the channel, and dielectric-dependent PBE0 edges for the vibrating glass. The channel is two mirrored halves, whose backs are capped with hydrogen and face each other across a gap.", "check_against_measurements": {"summary": "Barriers for holes were compared with 18 photoemission values from three groups, mostly of simple oxides on GaN. A change of insulator within one group's values was 0.63 eV off, against 1.03 eV for predicting no change, but among the metal oxides alone it was hardly better than predicting no change. Barriers for electrons failed the same check (1.6 eV off, no better than no change), and oxynitrides, the interface's own dipole and the other properties are unchecked.", "properties": {"barrier for holes": {"bar": "missed, with an error in a change of 0.63 eV, where 0.5 was allowed and predicting no change gives 1.03", "least_change_taken_as_resolved": "0.65 eV"}}, "failed": {"barrier for electrons": "an error in a change of 1.63 eV, against a bar of 0.50 and 1.60 for predicting no change"}}, "known_limit": "Against 12 measured cases on GaN and SiC, ten of this method's conduction edges were within about 0.8 eV, as often high as low. MgO's was about 3 eV too low, and that of an oxide of Al and Ti 1.5 eV too high. So a change in the barrier for electrons between insulators was no better than predicting none.", "caveats": ["By our own rule, a cell is partly crystallised if its cations' strongest Bragg peak is over half a perfect crystal's. Glassy ones have 0.15 to 0.4 of it, and some lie between.", "The hybrid's gaps of these glasses can miss those of real films by about 2 eV either way. Silica's is 9.9 eV against a measured 8.9 (Afanas'ev and Stesmans, 2000), and MgO's barriers on GaN are 2.3 eV for holes and 0.1 for electrons, against a measured 1.2 and 2.8 (Supardan and colleagues, 2019)."], "quench_ps": 13.8, "partly_crystallised": false, "strongest_bragg_peak_of_the_cations": 0.286, "barriers_ev": {"electrons": -1.298, "holes": 1.315}, "r2scan_gap_at_one_k_point_ev": 1.495, "largest_force_left_ev_angstrom": 0.131, "structure_from_learned_potential": {"lattice_angstrom": [[9.567, 5.524, 0.0], [-9.567, 5.524, 0.0], [0.0, 0.0, 47.233]], "sites_fractional": [["Ga", 0.0023, 0.5026, 0.5947], ["Ga", 0.1686, 0.8344, 0.5941], ["Ga", 0.0015, 0.0014, 0.5934], ["Ga", 0.1713, 0.3371, 0.5927], ["Ga", 0.3362, 0.6689, 0.5949], ["Ga", 0.3343, 0.1687, 0.5926], ["Ga", 0.5045, 0.5032, 0.5936], ["Ga", 0.6676, 0.8346, 0.5954], ["Ga", 0.5011, 0.0005, 0.5946], ["Ga", 0.6668, 0.3378, 0.593], ["Ga", 0.8366, 0.6708, 0.5949], ["Ga", 0.835, 0.1701, 0.5942], ["N", 0.1688, 0.668, 0.5809], ["N", 0.3346, 0.0011, 0.5805], ["N", 0.168, 0.1681, 0.5798], ["N", 0.338, 0.5038, 0.5803], ["N", 0.502, 0.8348, 0.5807], ["N", 0.5006, 0.3357, 0.5796], ["N", 0.6697, 0.6699, 0.5806], ["N", 0.8335, 0.002, 0.5811], ["N", 0.6676, 0.1694, 0.581], ["N", 0.836, 0.5036, 0.5807], ["N", 0.0033, 0.8358, 0.5803], ["N", 0.0025, 0.3363, 0.5804], ["Ga", 0.1671, 0.6667, 0.5395], ["Ga", 0.3335, 0.9997, 0.5392], ["Ga", 0.1667, 0.1667, 0.5388], ["Ga", 0.3343, 0.501, 0.5392], ["Ga", 0.5004, 0.8332, 0.5396], ["Ga", 0.5002, 0.3339, 0.5387], ["Ga", 0.6673, 0.6674, 0.5394], ["Ga", 0.8329, 0.9999, 0.5395], ["Ga", 0.6667, 0.1667, 0.5394], ["Ga", 0.8341, 0.501, 0.5394], ["Ga", 0.0004, 0.8334, 0.5392], ["Ga", 0.0001, 0.3339, 0.5392], ["N", 0.0, 0.5, 0.5255], ["N", 0.1667, 0.8333, 0.5255], ["N", 0.0, 0.0, 0.5255], ["N", 0.1667, 0.3333, 0.5255], ["N", 0.3333, 0.6667, 0.5255], ["N", 0.3333, 0.1667, 0.5255], ["N", 0.5, 0.5, 0.5255], ["N", 0.6667, 0.8333, 0.5255], ["N", 0.5, 0.0, 0.5255], ["N", 0.6667, 0.3333, 0.5255], ["N", 0.8333, 0.6667, 0.5255], ["N", 0.8333, 0.1667, 0.5255], ["Ga", 0.0, 0.5, 0.4841], ["Ga", 0.1667, 0.8333, 0.4841], ["Ga", 0.0, 0.0, 0.4841], ["Ga", 0.1667, 0.3333, 0.4841], ["Ga", 0.3333, 0.6667, 0.4841], ["Ga", 0.3333, 0.1667, 0.4841], ["Ga", 0.5, 0.5, 0.4841], ["Ga", 0.6667, 0.8333, 0.4841], ["Ga", 0.5, 0.0, 0.4841], ["Ga", 0.6667, 0.3333, 0.4841], ["Ga", 0.8333, 0.6667, 0.4841], ["Ga", 0.8333, 0.1667, 0.4841], ["N", 0.1667, 0.6667, 0.4705], ["N", 0.3333, 1.0, 0.4705], ["N", 0.1667, 0.1667, 0.4705], ["N", 0.3333, 0.5, 0.4705], ["N", 0.5, 0.8333, 0.4705], ["N", 0.5, 0.3333, 0.4705], ["N", 0.6667, 0.6667, 0.4705], ["N", 0.8333, 1.0, 0.4705], ["N", 0.6667, 0.1667, 0.4705], ["N", 0.8333, 0.5, 0.4705], ["N", 0.0, 0.8333, 0.4705], ["N", 1.0, 0.3333, 0.4705], ["Ga", 0.1667, 0.6667, 0.4291], ["Ga", 0.3333, 1.0, 0.4291], ["Ga", 0.1667, 0.1667, 0.4291], ["Ga", 0.3333, 0.5, 0.4291], ["Ga", 0.5, 0.8333, 0.4291], ["Ga", 0.5, 0.3333, 0.4291], ["Ga", 0.6667, 0.6667, 0.4291], ["Ga", 0.8333, 1.0, 0.4291], ["Ga", 0.6667, 0.1667, 0.4291], ["Ga", 0.8333, 0.5, 0.4291], ["Ga", 0.0, 0.8333, 0.4291], ["Ga", 1.0, 0.3333, 0.4291], ["N", 0.0, 0.5, 0.4155], ["N", 0.1667, 0.8333, 0.4155], ["N", 0.0, 0.0, 0.4155], ["N", 0.1667, 0.3333, 0.4155], ["N", 0.3333, 0.6667, 0.4155], ["N", 0.3333, 0.1667, 0.4155], ["N", 0.5, 0.5, 0.4155], ["N", 0.6667, 0.8333, 0.4155], ["N", 0.5, 0.0, 0.4155], ["N", 0.6667, 0.3333, 0.4155], ["N", 0.8333, 0.6667, 0.4155], ["N", 0.8333, 0.1667, 0.4155], ["Ga", 0.0, 0.5, 0.3741], ["Ga", 0.1667, 0.8333, 0.3741], ["Ga", 0.0, 0.0, 0.3741], ["Ga", 0.1667, 0.3333, 0.3741], ["Ga", 0.3333, 0.6667, 0.3741], ["Ga", 0.3333, 0.1667, 0.3741], ["Ga", 0.5, 0.5, 0.3741], ["Ga", 0.6667, 0.8333, 0.3741], ["Ga", 0.5, 0.0, 0.3741], ["Ga", 0.6667, 0.3333, 0.3741], ["Ga", 0.8333, 0.6667, 0.3741], ["Ga", 0.8333, 0.1667, 0.3741], ["N", 0.1667, 0.6667, 0.3605], ["N", 0.3333, 1.0, 0.3605], ["N", 0.1667, 0.1667, 0.3605], ["N", 0.3333, 0.5, 0.3605], ["N", 0.5, 0.8333, 0.3605], ["N", 0.5, 0.3333, 0.3605], ["N", 0.6667, 0.6667, 0.3605], ["N", 0.8333, 1.0, 0.3605], ["N", 0.6667, 0.1667, 0.3605], ["N", 0.8333, 0.5, 0.3605], ["N", 0.0, 0.8333, 0.3605], ["N", 1.0, 0.3333, 0.3605], ["H", 0.3333, 1.0, 0.3389], ["H", 0.1667, 0.1667, 0.3389], ["H", 0.3333, 0.5, 0.3389], ["H", 0.5, 0.8333, 0.3389], ["H", 0.6667, 0.6667, 0.3389], ["H", 0.6667, 0.1667, 0.3389], ["H", 0.8333, 0.5, 0.3389], ["H", 0.0, 0.8333, 0.3389], ["H", 1.0, 0.3333, 0.3389], ["Ga", 0.0001, 0.4987, 0.0002], ["Ga", 0.164, 0.8297, 0.0002], ["Ga", 0.9971, 0.9972, 1.0], ["Ga", 0.1652, 0.3288, 0.9993], ["Ga", 0.3325, 0.6589, 0.9994], ["Ga", 0.3318, 0.1617, 0.9988], ["Ga", 0.4971, 0.4945, 0.9985], ["Ga", 0.6625, 0.8304, 0.0004], ["Ga", 0.4998, 0.9996, 0.9985], ["Ga", 0.6642, 0.3298, 0.9994], ["Ga", 0.8299, 0.664, 0.0004], ["Ga", 0.8308, 0.1622, 0.0], ["N", 0.1664, 0.664, 0.0137], ["N", 0.3307, 0.9968, 0.0135], ["N", 0.1647, 0.1618, 0.0132], ["N", 0.3316, 0.4929, 0.0135], ["N", 0.498, 0.8309, 0.0135], ["N", 0.4973, 0.3288, 0.0132], ["N", 0.6628, 0.6633, 0.0132], ["N", 0.831, 0.9961, 0.0138], ["N", 0.6666, 0.1651, 0.0133], ["N", 0.8315, 0.4981, 0.0134], ["N", 0.9972, 0.8308, 0.0134], ["N", 0.9982, 0.3298, 0.0132], ["Ga", 0.167, 0.6664, 0.0546], ["Ga", 0.3334, 1.0, 0.0544], ["Ga", 0.167, 0.1662, 0.0544], ["Ga", 0.3334, 0.4991, 0.0545], ["Ga", 0.4996, 0.8333, 0.0545], ["Ga", 0.4995, 0.3328, 0.0543], ["Ga", 0.6658, 0.666, 0.0546], ["Ga", 0.8332, 0.9995, 0.0549], ["Ga", 0.6665, 0.1663, 0.0545], ["Ga", 0.8331, 0.4995, 0.0546], ["Ga", 1.0, 0.8332, 0.0547], ["Ga", 0.0, 0.3329, 0.0545], ["N", 0.0, 0.5, 0.0685], ["N", 0.1667, 0.8333, 0.0685], ["N", 0.0, 0.0, 0.0685], ["N", 0.1667, 0.3333, 0.0685], ["N", 0.3333, 0.6667, 0.0685], ["N", 0.3333, 0.1667, 0.0685], ["N", 0.5, 0.5, 0.0685], ["N", 0.6667, 0.8333, 0.0685], ["N", 0.5, 0.0, 0.0685], ["N", 0.6667, 0.3333, 0.0685], ["N", 0.8333, 0.6667, 0.0685], ["N", 0.8333, 0.1667, 0.0685], ["Ga", 0.0, 0.5, 0.11], ["Ga", 0.1667, 0.8333, 0.11], ["Ga", 0.0, 0.0, 0.11], ["Ga", 0.1667, 0.3333, 0.11], ["Ga", 0.3333, 0.6667, 0.11], ["Ga", 0.3333, 0.1667, 0.11], ["Ga", 0.5, 0.5, 0.11], ["Ga", 0.6667, 0.8333, 0.11], ["Ga", 0.5, 0.0, 0.11], ["Ga", 0.6667, 0.3333, 0.11], ["Ga", 0.8333, 0.6667, 0.11], ["Ga", 0.8333, 0.1667, 0.11], ["N", 0.1667, 0.6667, 0.1235], ["N", 0.3333, 1.0, 0.1235], ["N", 0.1667, 0.1667, 0.1235], ["N", 0.3333, 0.5, 0.1235], ["N", 0.5, 0.8333, 0.1235], ["N", 0.5, 0.3333, 0.1235], ["N", 0.6667, 0.6667, 0.1235], ["N", 0.8333, 1.0, 0.1235], ["N", 0.6667, 0.1667, 0.1235], ["N", 0.8333, 0.5, 0.1235], ["N", 0.0, 0.8333, 0.1235], ["N", 1.0, 0.3333, 0.1235], ["Ga", 0.1667, 0.6667, 0.165], ["Ga", 0.3333, 1.0, 0.165], ["Ga", 0.1667, 0.1667, 0.165], ["Ga", 0.3333, 0.5, 0.165], ["Ga", 0.5, 0.8333, 0.165], ["Ga", 0.5, 0.3333, 0.165], ["Ga", 0.6667, 0.6667, 0.165], ["Ga", 0.8333, 1.0, 0.165], ["Ga", 0.6667, 0.1667, 0.165], ["Ga", 0.8333, 0.5, 0.165], ["Ga", 0.0, 0.8333, 0.165], ["Ga", 1.0, 0.3333, 0.165], ["N", 0.0, 0.5, 0.1785], ["N", 0.1667, 0.8333, 0.1785], ["N", 0.0, 0.0, 0.1785], ["N", 0.1667, 0.3333, 0.1785], ["N", 0.3333, 0.6667, 0.1785], ["N", 0.3333, 0.1667, 0.1785], ["N", 0.5, 0.5, 0.1785], ["N", 0.6667, 0.8333, 0.1785], ["N", 0.5, 0.0, 0.1785], ["N", 0.6667, 0.3333, 0.1785], ["N", 0.8333, 0.6667, 0.1785], ["N", 0.8333, 0.1667, 0.1785], ["Ga", 0.0, 0.5, 0.2199], ["Ga", 0.1667, 0.8333, 0.2199], ["Ga", 0.0, 0.0, 0.2199], ["Ga", 0.1667, 0.3333, 0.2199], ["Ga", 0.3333, 0.6667, 0.2199], ["Ga", 0.3333, 0.1667, 0.2199], ["Ga", 0.5, 0.5, 0.2199], ["Ga", 0.6667, 0.8333, 0.2199], ["Ga", 0.5, 0.0, 0.2199], ["Ga", 0.6667, 0.3333, 0.2199], ["Ga", 0.8333, 0.6667, 0.2199], ["Ga", 0.8333, 0.1667, 0.2199], ["N", 0.1667, 0.6667, 0.2335], ["N", 0.3333, 1.0, 0.2335], ["N", 0.1667, 0.1667, 0.2335], ["N", 0.3333, 0.5, 0.2335], ["N", 0.5, 0.8333, 0.2335], ["N", 0.5, 0.3333, 0.2335], ["N", 0.6667, 0.6667, 0.2335], ["N", 0.8333, 1.0, 0.2335], ["N", 0.6667, 0.1667, 0.2335], ["N", 0.8333, 0.5, 0.2335], ["N", 0.0, 0.8333, 0.2335], ["N", 1.0, 0.3333, 0.2335], ["H", 0.3333, 1.0, 0.2551], ["H", 0.1667, 0.1667, 0.2551], ["H", 0.3333, 0.5, 0.2551], ["H", 0.5, 0.8333, 0.2551], ["H", 0.6667, 0.6667, 0.2551], ["H", 0.6667, 0.1667, 0.2551], ["H", 0.8333, 0.5, 0.2551], ["H", 0.0, 0.8333, 0.2551], ["H", 1.0, 0.3333, 0.2551], ["In", 0.1561, 0.6552, 0.6603], ["O", 0.3368, 0.6495, 0.9614], ["In", 0.8274, 0.4949, 0.9393], ["O", 0.0299, 0.0853, 0.8585], ["In", 0.3527, 0.658, 0.7187], ["O", 0.0243, 0.2954, 0.7512], ["O", 0.5142, 0.1882, 0.6765], ["In", 0.5253, 0.8266, 0.8863], ["O", 0.3276, 0.1672, 0.9596], ["O", 0.4157, 0.0036, 0.7331], ["O", 0.2873, 0.3824, 0.8023], ["O", 0.9673, 0.3, 0.8128], ["Ti", 0.7445, 0.7717, 0.8272], ["In", 0.4236, 0.5571, 0.8266], ["Ti", 0.8641, 0.6648, 0.7095], ["In", 0.1169, 0.2568, 0.8296], ["In", 0.5203, 0.9688, 0.7657], ["O", 0.9562, 0.6614, 0.9047], ["In", 0.2235, 0.9857, 0.7249], ["O", 0.9878, 0.4863, 0.9613], ["O", 0.8659, 0.5331, 0.7319], ["O", 0.7067, 0.9843, 0.906], ["Ti", 0.6778, 0.7792, 0.7641], ["O", 0.0111, 0.0127, 0.6324], ["O", 0.1482, 0.3079, 0.9606], ["O", 0.1574, 0.4712, 0.9073], ["O", 0.1681, 0.8324, 0.6338], ["Ti", 0.0275, 0.9538, 0.7764], ["O", 0.2376, 0.9478, 0.8537], ["O", 0.8441, 0.6987, 0.6331], ["O", 0.8287, 0.6668, 0.9606], ["O", 0.5636, 0.0351, 0.8593], ["In", 0.522, 0.4683, 0.7175], ["O", 0.5103, 0.4926, 0.9597], ["In", 0.9686, 0.4824, 0.8207], ["O", 0.5114, 0.4951, 0.6332], ["O", 0.8657, 0.3642, 0.9109], ["O", 0.4014, 0.3636, 0.6801], ["In", 0.7196, 0.3776, 0.76], ["O", 0.8217, 0.3154, 0.6958], ["In", 0.8184, 0.3429, 0.6537], ["O", 0.1548, 0.8184, 0.9609], ["O", 0.5233, 0.7943, 0.7479], ["In", 0.4968, 0.3174, 0.9356], ["O", 0.9952, 0.6853, 0.684], ["O", 0.5247, 0.2092, 0.8995], ["O", 0.4949, 0.6623, 0.6839], ["O", 0.3566, 0.8385, 0.9026], ["O", 0.7313, 0.9064, 0.8493], ["O", 0.1841, 0.3359, 0.6315], ["In", 0.0166, 0.1801, 0.6522], ["In", 0.0405, 0.6497, 0.7602], ["O", 0.6627, 0.3552, 0.6324], ["In", 0.1627, 0.1566, 0.9358], ["O", 0.8366, 0.1395, 0.9605], ["O", 0.1694, 0.102, 0.7504], ["O", 0.665, 0.5029, 0.912], ["In", 0.0517, 0.9145, 0.8704], ["In", 0.0295, 0.5356, 0.887], ["O", 0.1802, 0.4985, 0.6826], ["O", 0.6832, 0.0001, 0.7976], ["O", 0.5535, 0.3112, 0.7346], ["O", 0.0236, 0.8181, 0.7409], ["In", 0.6122, 0.1586, 0.7114], ["In", 0.3355, 0.8178, 0.9463], ["Ti", 0.8702, 0.0608, 0.8784], ["O", 0.6863, 0.6568, 0.741], ["O", 0.9935, 0.1806, 0.6943], ["In", 0.363, 0.0189, 0.889], ["O", 0.987, 0.99, 0.9597], ["In", 0.3358, 0.4923, 0.6576], ["O", 0.9954, 0.5043, 0.634], ["In", 0.9986, 0.3282, 0.9387], ["In", 0.0102, 0.8567, 0.6578], ["O", 0.8562, 0.5059, 0.7885], ["In", 0.7621, 0.5787, 0.8735], ["In", 0.521, 0.852, 0.6612], ["O", 0.1107, 0.6265, 0.8497], ["O", 0.0367, 0.1109, 0.7943], ["Ti", 0.5648, 0.9318, 0.829], ["O", 0.8476, 0.1885, 0.6334], ["O", 0.3572, 0.177, 0.6318], ["O", 0.9746, 0.1358, 0.9138], ["O", 0.2766, 0.4261, 0.8581], ["O", 0.703, 0.1752, 0.7545], ["O", 0.1444, 0.6415, 0.795], ["O", 0.4848, 0.6341, 0.9026], ["In", 0.0014, 0.8248, 0.9363], ["O", 0.3237, 0.3218, 0.9108], ["O", 0.6975, 0.5442, 0.6888], ["In", 0.0236, 0.3849, 0.7131], ["O", 0.3337, 0.8146, 0.6825], ["O", 0.3514, 0.4703, 0.7351], ["O", 0.6488, 0.9972, 0.6936], ["O", 0.1624, 0.9898, 0.9087], ["O", 0.4939, 0.9882, 0.6332], ["O", 0.4239, 0.9259, 0.8055], ["In", 0.3436, 0.9957, 0.6586], ["In", 0.824, 0.9922, 0.7072], ["O", 0.8246, 0.9609, 0.7504], ["O", 0.6813, 0.8395, 0.9604], ["Ti", 0.3142, 0.4666, 0.8963], ["O", 0.6576, 0.825, 0.6345], ["O", 0.8174, 0.4348, 0.8576], ["O", 0.3316, 0.6606, 0.634], ["O", 0.6208, 0.5964, 0.8447], ["O", 0.6621, 0.3331, 0.9605], ["O", 0.1234, 0.8999, 0.796], ["O", 0.866, 0.2027, 0.8656], ["In", 0.645, 0.6623, 0.9351], ["O", 0.4922, 0.001, 0.9607], ["In", 0.677, 0.6741, 0.6583], ["In", 0.2187, 0.8091, 0.8221], ["In", 0.8721, 0.1522, 0.7787], ["O", 0.887, 0.7594, 0.8488], ["O", 0.4472, 0.752, 0.8444], ["Ti", 0.4909, 0.3118, 0.6541], ["Ti", 0.814, 0.9882, 0.9385], ["In", 0.708, 0.2399, 0.8802], ["O", 0.8401, 0.8221, 0.7922], ["In", 0.213, 0.3056, 0.7614], ["O", 0.1498, 0.5955, 0.7315], ["O", 0.8369, 0.8425, 0.9137], ["O", 0.1876, 0.9967, 0.6828], ["O", 0.5849, 0.7065, 0.8], ["O", 0.8469, 0.8311, 0.6882]]}, "structure_after_r2scan": {"lattice_angstrom": [[9.567, 5.524, 0.0], [-9.567, 5.524, 0.0], [0.0, 0.0, 47.233]], "sites_fractional": [["Ga", 0.0023, 0.5036, 0.5947], ["Ga", 0.1685, 0.8355, 0.5941], ["Ga", 0.0016, 0.003, 0.5934], ["Ga", 0.1714, 0.3383, 0.5928], ["Ga", 0.3362, 0.6701, 0.5949], ["Ga", 0.3346, 0.1699, 0.5926], ["Ga", 0.5047, 0.5044, 0.5936], ["Ga", 0.6675, 0.836, 0.5953], ["Ga", 0.5012, 0.0016, 0.5946], ["Ga", 0.6668, 0.339, 0.593], ["Ga", 0.8368, 0.6722, 0.5949], ["Ga", 0.8348, 0.1712, 0.5942], ["N", 0.169, 0.6691, 0.581], ["N", 0.3348, 0.0022, 0.5806], ["N", 0.1684, 0.1695, 0.5799], ["N", 0.3383, 0.5051, 0.5805], ["N", 0.5019, 0.8359, 0.5808], ["N", 0.5008, 0.3369, 0.5797], ["N", 0.67, 0.6712, 0.5807], ["N", 0.8336, 0.0032, 0.5811], ["N", 0.6675, 0.1705, 0.5811], ["N", 0.836, 0.5048, 0.5808], ["N", 0.0035, 0.8372, 0.5805], ["N", 0.0027, 0.3374, 0.5805], ["Ga", 0.1671, 0.6668, 0.5394], ["Ga", 0.3336, 0.9999, 0.5392], ["Ga", 0.1667, 0.1669, 0.5388], ["Ga", 0.3343, 0.5011, 0.5391], ["Ga", 0.5004, 0.8335, 0.5395], ["Ga", 0.5002, 0.3341, 0.5386], ["Ga", 0.6674, 0.6676, 0.5394], ["Ga", 0.8329, 0.0001, 0.5395], ["Ga", 0.6667, 0.1669, 0.5394], ["Ga", 0.8341, 0.5012, 0.5394], ["Ga", 0.0004, 0.8336, 0.5392], ["Ga", 0.0002, 0.334, 0.5392], ["N", 0.0, 0.5, 0.5255], ["N", 0.1667, 0.8333, 0.5255], ["N", 0.0, 0.0, 0.5255], ["N", 0.1667, 0.3333, 0.5255], ["N", 0.3333, 0.6667, 0.5255], ["N", 0.3333, 0.1667, 0.5255], ["N", 0.5, 0.5, 0.5255], ["N", 0.6667, 0.8333, 0.5255], ["N", 0.5, 0.0, 0.5255], ["N", 0.6667, 0.3333, 0.5255], ["N", 0.8333, 0.6667, 0.5255], ["N", 0.8333, 0.1667, 0.5255], ["Ga", 0.0, 0.5, 0.4841], ["Ga", 0.1667, 0.8333, 0.4841], ["Ga", 0.0, 0.0, 0.4841], ["Ga", 0.1667, 0.3333, 0.4841], ["Ga", 0.3333, 0.6667, 0.4841], ["Ga", 0.3333, 0.1667, 0.4841], ["Ga", 0.5, 0.5, 0.4841], ["Ga", 0.6667, 0.8333, 0.4841], ["Ga", 0.5, 0.0, 0.4841], ["Ga", 0.6667, 0.3333, 0.4841], ["Ga", 0.8333, 0.6667, 0.4841], ["Ga", 0.8333, 0.1667, 0.4841], ["N", 0.1667, 0.6667, 0.4705], ["N", 0.3333, 1.0, 0.4705], ["N", 0.1667, 0.1667, 0.4705], ["N", 0.3333, 0.5, 0.4705], ["N", 0.5, 0.8333, 0.4705], ["N", 0.5, 0.3333, 0.4705], ["N", 0.6667, 0.6667, 0.4705], ["N", 0.8333, 1.0, 0.4705], ["N", 0.6667, 0.1667, 0.4705], ["N", 0.8333, 0.5, 0.4705], ["N", 0.0, 0.8333, 0.4705], ["N", 1.0, 0.3333, 0.4705], ["Ga", 0.1667, 0.6667, 0.4291], ["Ga", 0.3333, 1.0, 0.4291], ["Ga", 0.1667, 0.1667, 0.4291], ["Ga", 0.3333, 0.5, 0.4291], ["Ga", 0.5, 0.8333, 0.4291], ["Ga", 0.5, 0.3333, 0.4291], ["Ga", 0.6667, 0.6667, 0.4291], ["Ga", 0.8333, 1.0, 0.4291], ["Ga", 0.6667, 0.1667, 0.4291], ["Ga", 0.8333, 0.5, 0.4291], ["Ga", 0.0, 0.8333, 0.4291], ["Ga", 1.0, 0.3333, 0.4291], ["N", 0.0, 0.5, 0.4155], ["N", 0.1667, 0.8333, 0.4155], ["N", 0.0, 0.0, 0.4155], ["N", 0.1667, 0.3333, 0.4155], ["N", 0.3333, 0.6667, 0.4155], ["N", 0.3333, 0.1667, 0.4155], ["N", 0.5, 0.5, 0.4155], ["N", 0.6667, 0.8333, 0.4155], ["N", 0.5, 0.0, 0.4155], ["N", 0.6667, 0.3333, 0.4155], ["N", 0.8333, 0.6667, 0.4155], ["N", 0.8333, 0.1667, 0.4155], ["Ga", 0.0, 0.5, 0.3741], ["Ga", 0.1667, 0.8333, 0.3741], ["Ga", 0.0, 0.0, 0.3741], ["Ga", 0.1667, 0.3333, 0.3741], ["Ga", 0.3333, 0.6667, 0.3741], ["Ga", 0.3333, 0.1667, 0.3741], ["Ga", 0.5, 0.5, 0.3741], ["Ga", 0.6667, 0.8333, 0.3741], ["Ga", 0.5, 0.0, 0.3741], ["Ga", 0.6667, 0.3333, 0.3741], ["Ga", 0.8333, 0.6667, 0.3741], ["Ga", 0.8333, 0.1667, 0.3741], ["N", 0.1667, 0.6667, 0.3605], ["N", 0.3333, 1.0, 0.3605], ["N", 0.1667, 0.1667, 0.3605], ["N", 0.3333, 0.5, 0.3605], ["N", 0.5, 0.8333, 0.3605], ["N", 0.5, 0.3333, 0.3605], ["N", 0.6667, 0.6667, 0.3605], ["N", 0.8333, 1.0, 0.3605], ["N", 0.6667, 0.1667, 0.3605], ["N", 0.8333, 0.5, 0.3605], ["N", 0.0, 0.8333, 0.3605], ["N", 1.0, 0.3333, 0.3605], ["H", 0.3333, 1.0, 0.3389], ["H", 0.1667, 0.1667, 0.3389], ["H", 0.3333, 0.5, 0.3389], ["H", 0.5, 0.8333, 0.3389], ["H", 0.6667, 0.6667, 0.3389], ["H", 0.6667, 0.1667, 0.3389], ["H", 0.8333, 0.5, 0.3389], ["H", 0.0, 0.8333, 0.3389], ["H", 1.0, 0.3333, 0.3389], ["Ga", 0.9997, 0.4985, 0.0006], ["Ga", 0.1635, 0.8299, 0.0005], ["Ga", 0.9966, 0.9972, 0.0001], ["Ga", 0.165, 0.3289, 0.9996], ["Ga", 0.3321, 0.6593, 0.9998], ["Ga", 0.3314, 0.1622, 0.9992], ["Ga", 0.4968, 0.4946, 0.9991], ["Ga", 0.6623, 0.8308, 0.0008], ["Ga", 0.4993, 0.9992, 0.9987], ["Ga", 0.6636, 0.3297, 0.9999], ["Ga", 0.8297, 0.6641, 0.0009], ["Ga", 0.8304, 0.1621, 0.0002], ["N", 0.1659, 0.6643, 0.0137], ["N", 0.3307, 0.9971, 0.0134], ["N", 0.1642, 0.1618, 0.0132], ["N", 0.3312, 0.4932, 0.0136], ["N", 0.4979, 0.831, 0.0136], ["N", 0.497, 0.3289, 0.0134], ["N", 0.6628, 0.6638, 0.0133], ["N", 0.831, 0.9964, 0.0137], ["N", 0.6663, 0.1647, 0.0132], ["N", 0.8313, 0.4981, 0.0135], ["N", 0.9969, 0.8311, 0.0134], ["N", 0.9979, 0.3296, 0.0133], ["Ga", 0.167, 0.6666, 0.0548], ["Ga", 0.3334, 0.0, 0.0545], ["Ga", 0.1669, 0.1663, 0.0546], ["Ga", 0.3332, 0.4992, 0.0547], ["Ga", 0.4995, 0.8334, 0.0547], ["Ga", 0.4994, 0.3327, 0.0546], ["Ga", 0.6657, 0.6661, 0.0548], ["Ga", 0.8331, 0.9996, 0.055], ["Ga", 0.6663, 0.1662, 0.0546], ["Ga", 0.833, 0.4995, 0.0548], ["Ga", 1.0, 0.8333, 0.0549], ["Ga", 0.9999, 0.3328, 0.0547], ["N", 0.0, 0.5, 0.0685], ["N", 0.1667, 0.8333, 0.0685], ["N", 0.0, 0.0, 0.0685], ["N", 0.1667, 0.3333, 0.0685], ["N", 0.3333, 0.6667, 0.0685], ["N", 0.3333, 0.1667, 0.0685], ["N", 0.5, 0.5, 0.0685], ["N", 0.6667, 0.8333, 0.0685], ["N", 0.5, 0.0, 0.0685], ["N", 0.6667, 0.3333, 0.0685], ["N", 0.8333, 0.6667, 0.0685], ["N", 0.8333, 0.1667, 0.0685], ["Ga", 0.0, 0.5, 0.11], ["Ga", 0.1667, 0.8333, 0.11], ["Ga", 0.0, 0.0, 0.11], ["Ga", 0.1667, 0.3333, 0.11], ["Ga", 0.3333, 0.6667, 0.11], ["Ga", 0.3333, 0.1667, 0.11], ["Ga", 0.5, 0.5, 0.11], ["Ga", 0.6667, 0.8333, 0.11], ["Ga", 0.5, 0.0, 0.11], ["Ga", 0.6667, 0.3333, 0.11], ["Ga", 0.8333, 0.6667, 0.11], ["Ga", 0.8333, 0.1667, 0.11], ["N", 0.1667, 0.6667, 0.1235], ["N", 0.3333, 1.0, 0.1235], ["N", 0.1667, 0.1667, 0.1235], ["N", 0.3333, 0.5, 0.1235], ["N", 0.5, 0.8333, 0.1235], ["N", 0.5, 0.3333, 0.1235], ["N", 0.6667, 0.6667, 0.1235], ["N", 0.8333, 1.0, 0.1235], ["N", 0.6667, 0.1667, 0.1235], ["N", 0.8333, 0.5, 0.1235], ["N", 0.0, 0.8333, 0.1235], ["N", 1.0, 0.3333, 0.1235], ["Ga", 0.1667, 0.6667, 0.165], ["Ga", 0.3333, 1.0, 0.165], ["Ga", 0.1667, 0.1667, 0.165], ["Ga", 0.3333, 0.5, 0.165], ["Ga", 0.5, 0.8333, 0.165], ["Ga", 0.5, 0.3333, 0.165], ["Ga", 0.6667, 0.6667, 0.165], ["Ga", 0.8333, 1.0, 0.165], ["Ga", 0.6667, 0.1667, 0.165], ["Ga", 0.8333, 0.5, 0.165], ["Ga", 0.0, 0.8333, 0.165], ["Ga", 1.0, 0.3333, 0.165], ["N", 0.0, 0.5, 0.1785], ["N", 0.1667, 0.8333, 0.1785], ["N", 0.0, 0.0, 0.1785], ["N", 0.1667, 0.3333, 0.1785], ["N", 0.3333, 0.6667, 0.1785], ["N", 0.3333, 0.1667, 0.1785], ["N", 0.5, 0.5, 0.1785], ["N", 0.6667, 0.8333, 0.1785], ["N", 0.5, 0.0, 0.1785], ["N", 0.6667, 0.3333, 0.1785], ["N", 0.8333, 0.6667, 0.1785], ["N", 0.8333, 0.1667, 0.1785], ["Ga", 0.0, 0.5, 0.2199], ["Ga", 0.1667, 0.8333, 0.2199], ["Ga", 0.0, 0.0, 0.2199], ["Ga", 0.1667, 0.3333, 0.2199], ["Ga", 0.3333, 0.6667, 0.2199], ["Ga", 0.3333, 0.1667, 0.2199], ["Ga", 0.5, 0.5, 0.2199], ["Ga", 0.6667, 0.8333, 0.2199], ["Ga", 0.5, 0.0, 0.2199], ["Ga", 0.6667, 0.3333, 0.2199], ["Ga", 0.8333, 0.6667, 0.2199], ["Ga", 0.8333, 0.1667, 0.2199], ["N", 0.1667, 0.6667, 0.2335], ["N", 0.3333, 1.0, 0.2335], ["N", 0.1667, 0.1667, 0.2335], ["N", 0.3333, 0.5, 0.2335], ["N", 0.5, 0.8333, 0.2335], ["N", 0.5, 0.3333, 0.2335], ["N", 0.6667, 0.6667, 0.2335], ["N", 0.8333, 1.0, 0.2335], ["N", 0.6667, 0.1667, 0.2335], ["N", 0.8333, 0.5, 0.2335], ["N", 0.0, 0.8333, 0.2335], ["N", 1.0, 0.3333, 0.2335], ["H", 0.3333, 1.0, 0.2551], ["H", 0.1667, 0.1667, 0.2551], ["H", 0.3333, 0.5, 0.2551], ["H", 0.5, 0.8333, 0.2551], ["H", 0.6667, 0.6667, 0.2551], ["H", 0.6667, 0.1667, 0.2551], ["H", 0.8333, 0.5, 0.2551], ["H", 0.0, 0.8333, 0.2551], ["H", 1.0, 0.3333, 0.2551], ["In", 0.1569, 0.6589, 0.6601], ["O", 0.3339, 0.649, 0.9617], ["In", 0.8263, 0.4938, 0.9399], ["O", 0.0316, 0.0928, 0.858], ["In", 0.353, 0.6634, 0.7191], ["O", 0.0268, 0.2996, 0.751], ["O", 0.5129, 0.192, 0.6768], ["In", 0.5245, 0.8257, 0.8869], ["O", 0.3269, 0.1675, 0.9598], ["O", 0.4174, 0.0087, 0.7336], ["O", 0.2928, 0.3871, 0.802], ["O", 0.9687, 0.3069, 0.8127], ["Ti", 0.7495, 0.7776, 0.827], ["In", 0.4279, 0.561, 0.8268], ["Ti", 0.8651, 0.6699, 0.7095], ["In", 0.1196, 0.2643, 0.8292], ["In", 0.5234, 0.9754, 0.7661], ["O", 0.956, 0.661, 0.9051], ["In", 0.225, 0.9899, 0.7248], ["O", 0.9867, 0.4849, 0.9617], ["O", 0.8664, 0.5395, 0.7324], ["O", 0.7079, 0.9847, 0.9054], ["Ti", 0.6787, 0.7853, 0.7639], ["O", 0.0102, 0.0155, 0.6325], ["O", 0.1471, 0.3072, 0.9609], ["O", 0.1557, 0.4687, 0.907], ["O", 0.1682, 0.8352, 0.6339], ["Ti", 0.0317, 0.9592, 0.7766], ["O", 0.2431, 0.9552, 0.8534], ["O", 0.8444, 0.7011, 0.6332], ["O", 0.8283, 0.666, 0.961], ["O", 0.5653, 0.0382, 0.8595], ["In", 0.5226, 0.4744, 0.7174], ["O", 0.5086, 0.4919, 0.9602], ["In", 0.9666, 0.4877, 0.8211], ["O", 0.5115, 0.4979, 0.6334], ["O", 0.8642, 0.3642, 0.9112], ["O", 0.4029, 0.368, 0.6802], ["In", 0.7189, 0.385, 0.7604], ["O", 0.8215, 0.321, 0.6961], ["In", 0.8189, 0.3463, 0.6537], ["O", 0.1532, 0.8197, 0.961], ["O", 0.5223, 0.7978, 0.7484], ["In", 0.496, 0.3182, 0.936], ["O", 0.9974, 0.6904, 0.6844], ["O", 0.5235, 0.2089, 0.9001], ["O", 0.4958, 0.6664, 0.6843], ["O", 0.3547, 0.8371, 0.9026], ["O", 0.7339, 0.9117, 0.8487], ["O", 0.1844, 0.3394, 0.6317], ["In", 0.0166, 0.1839, 0.6523], ["In", 0.0408, 0.6555, 0.7605], ["O", 0.6618, 0.3565, 0.6324], ["In", 0.162, 0.1566, 0.936], ["O", 0.8362, 0.1386, 0.9605], ["O", 0.1755, 0.1077, 0.7509], ["O", 0.6646, 0.5025, 0.9124], ["In", 0.0574, 0.9248, 0.8694], ["In", 0.0287, 0.5357, 0.8873], ["O", 0.1797, 0.5021, 0.6827], ["O", 0.6854, 0.007, 0.7976], ["O", 0.5537, 0.3173, 0.7347], ["O", 0.0257, 0.8254, 0.7414], ["In", 0.6124, 0.1642, 0.7117], ["In", 0.332, 0.8166, 0.9464], ["Ti", 0.8711, 0.0671, 0.8779], ["O", 0.687, 0.6618, 0.7411], ["O", 0.9923, 0.1854, 0.6944], ["In", 0.3628, 0.0189, 0.8895], ["O", 0.9858, 0.9895, 0.9597], ["In", 0.336, 0.4958, 0.6577], ["O", 0.9958, 0.5073, 0.634], ["In", 0.9983, 0.328, 0.9388], ["In", 0.0105, 0.8599, 0.6577], ["O", 0.854, 0.5125, 0.789], ["In", 0.7653, 0.5869, 0.8744], ["In", 0.5201, 0.8548, 0.6613], ["O", 0.1105, 0.6306, 0.8502], ["O", 0.0389, 0.1172, 0.7941], ["Ti", 0.5686, 0.9357, 0.8294], ["O", 0.847, 0.1911, 0.6335], ["O", 0.356, 0.1793, 0.6319], ["O", 0.973, 0.134, 0.9136], ["O", 0.2793, 0.4295, 0.8578], ["O", 0.7046, 0.1833, 0.7546], ["O", 0.1425, 0.6453, 0.7953], ["O", 0.4831, 0.6329, 0.9031], ["In", 0.9998, 0.8244, 0.9362], ["O", 0.3223, 0.3218, 0.9107], ["O", 0.699, 0.5499, 0.6892], ["In", 0.0238, 0.3902, 0.7133], ["O", 0.3332, 0.8185, 0.6827], ["O", 0.3527, 0.4768, 0.7352], ["O", 0.6478, 0.002, 0.6935], ["O", 0.1618, 0.9905, 0.9084], ["O", 0.4937, 0.9911, 0.6333], ["O", 0.4256, 0.9266, 0.8057], ["In", 0.3435, 0.9999, 0.6584], ["In", 0.823, 0.996, 0.7069], ["O", 0.822, 0.9672, 0.7502], ["O", 0.6815, 0.8398, 0.9606], ["Ti", 0.3137, 0.4667, 0.8962], ["O", 0.6568, 0.8277, 0.6345], ["O", 0.8166, 0.4396, 0.8579], ["O", 0.3321, 0.6638, 0.6341], ["O", 0.6252, 0.6019, 0.8447], ["O", 0.6603, 0.3324, 0.961], ["O", 0.1243, 0.9044, 0.7969], ["O", 0.8679, 0.2106, 0.866], ["In", 0.644, 0.6609, 0.9358], ["O", 0.4929, 0.9978, 0.9606], ["In", 0.6774, 0.6776, 0.6581], ["In", 0.2221, 0.8118, 0.8227], ["In", 0.8737, 0.1581, 0.7785], ["O", 0.89, 0.7666, 0.8492], ["O", 0.4491, 0.7554, 0.8448], ["Ti", 0.4906, 0.3149, 0.6539], ["Ti", 0.8125, 0.9875, 0.9385], ["In", 0.7067, 0.2442, 0.8803], ["O", 0.8432, 0.83, 0.7918], ["In", 0.2156, 0.3101, 0.7613], ["O", 0.1506, 0.6, 0.7321], ["O", 0.8323, 0.8376, 0.9142], ["O", 0.1876, 0.0005, 0.6828], ["O", 0.5889, 0.7111, 0.8001], ["O", 0.8476, 0.8352, 0.6884]]}, "definitions": "The barrier for holes is the channel's valence edge less the insulator's, and that for electrons is the insulator's conduction edge less the channel's. By our own rule, the glass's valence edge passes over one filled level for every 20 anions, which in oxides usually puts it 0.2 to 0.7 eV under the highest, and with nitrogen can put it further. Its conduction edge passes over up to as many empty levels that are spread over fewer than ten atoms.", "run_times": ["r²SCAN and HSE06 on the channel's crystal (4 atoms): 11 s on 16 vCPUs (Intel Xeon).", "melt, quench and vibrations of the glass with PET-MAD, 6 runs (117 atoms): 2,919 to 3,316 s each on 4 vCPUs (AMD EPYC).", "r²SCAN relaxation of the glass in the DFT code, 6 runs (117 atoms): 172 to 987 s each on 16 vCPUs (AMD EPYC, Intel Xeon).", "levels of the glass in the DFT code, once with HSE06 and twice with dielectric-dependent PBE0, 6 runs (117 atoms): 412 to 1,124 s each on 16 vCPUs (AMD EPYC, Intel Xeon).", "melt and quench of the insulator on the channel with PET-MAD, 10 runs (294 atoms): 787 to 2,354 s each on 16 vCPUs (AMD EPYC, Intel Xeon).", "r²SCAN relaxation of the stack in the DFT code, 10 runs (384 atoms): 371 to 877 s each on 16 vCPUs (AMD EPYC, Intel Xeon)."]}